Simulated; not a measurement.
{"defect": "a dangling bond on Si, backed by two N and one O", "passivant": "As in place of the Si", "place": "3.4 Å into the amorphous Si₂N₂O from interface 2, Si(001) under Si₂N₂O", "stack": "Si₂N₂O on Si(001)", "series": ["one dangling bond's passivants (at H176, a dangling bond on Si, backed by two N and one O) in a stack of Si₂N₂O on Si(001), by the passivant"], "model": "The clean cell has 244 atoms and is 11.5 × 11.5 Å in the plane. It repeats 18 Å of Si and 10 Å of amorphous Si₂N₂O, with no vacuum. In the plane the Si has r²SCAN's lattice constant (a = 5.444 Å). The film is one small, fully bonded network of about 2.9 g/cm³, which stands in for the glass. The channel's atoms with one, two and three bonds to O or N number 2, 6 and 1 at interface 1, and 2, 6 and 1 at interface 2. The cell is one of 48 networks that were annealed by switching bonds under a model of springs, with eight H atoms on chosen sorts of site. The learned potential PET-MAD relaxed the lowest, and r²SCAN chose among eight for a low energy, a clean gap, a small field in the channel and a usual density. The first choice broke bonds as it aged, and this is a later one. The cell was aged until 47 anneals and pushes with PET-MAD proposed nothing that r²SCAN put 0.01 eV lower. r²SCAN then relaxed its atoms and its period. A real interface has many local structures, and this is only one.", "method": "Plane-wave PAW DFT in our DFT code, with waves that fade out about a cutoff of 510 eV and end at 561, the one k-point (¼, ¼, ¼) and 0.01 eV of Gaussian smearing. The meta-GGA r²SCAN and the screened hybrid HSE06 each relaxed all the atoms, at a fixed lattice. The learned potential PET-MAD, which knows no charge, relaxed 12 starts of the bare defect and 14 with the passivant, and proposed their forms. Rough neutral single points, and then the relaxed states' orbitals, suggested which charges could be stable with the Fermi level between about -1.6 and 2.7 eV on HSE06's scale below. No charge past ±4 was tried, nor past ±2 in a cell that differs from the clean one only by an O atom or an added H. r²SCAN relaxed the likeliest forms, and any that were built by rule, with the charge +1, 0 or −1 when bare and 0, −1, −2 or −3 with the passivant. HSE06 relaxed the lowest of them, and further starts. Each charge's lowest state was then solved again with a free spin and a search for lower electronic states. A charge counts only if it stays at the defect, and its periodic images are removed by this study's own solution of Komsa and Pasquarello's model for layered dielectrics. The single points are only of the charges that HSE06 holds. So small a cell can't show a shallow level. A layer's band edges are calculated apart, in the same functional on a k-mesh, and lined up by the potential at its inner atoms. They are the bulk material's, and lack a thin layer's confinement, though a monolayer's are those of the lone sheet. A crystal's have r²SCAN's shift from spin–orbit coupling, which nothing else has, and a glass's lie in the tails of its bands. No energy has vibrations or temperature.", "known_errors": "Against 10 measured activation energies of H₂'s reaction with dangling bonds and of the H's loss, with zero-point terms, HSE06 was 0.35 eV off on average (16% of their size). That missed our marks, but beat predicting no change between like cases. The others' mean misses were: HISS 0.36 eV (17%), r²SCAN 0.39 eV (18%). At the Si and Ge of a channel, its barriers counted from H₂ in the gas were on average 0.33 eV too low (21%), and its energies to free an H atom 0.48 eV too high (18%). Some of the measured barriers count from H₂ dissolved in the oxide, which could move that first error by 0.1 eV (6%) either way. Those are all in Si, SiGe, SiC or SiO₂, and no other material's, passivant's or step's energy was checked. r²SCAN's anharmonic X–H stretches were on average 2.6% from 12 measured ones, some of them on free surfaces. That failed our check, as it did no better between like cases than predicting no change. Against 10 measured levels of dangling bonds at Si and SiC under SiO₂, HSE06 was 0.58 eV off on average (28% of the gap). That failed our check, as it did no better between like cases than predicting no change. On Si its +1/0 levels were on average 0.31 eV too low (28%), and its 0/−1 levels 0.13 eV too high (12%). On SiC those of a C adatom over a second-layer C, which may not be the measured centre, were 2.01 eV too high (62%). Against 46 measured levels of main-group defects in bulk crystals, placed in the middle of such stacks' channels, HSE06 gave a value for 43, and was 0.13 eV off on average (7% of the gap). That missed our marks, but beat predicting no change between like cases. Against 24 measured levels of transition metals placed likewise, HSE06 was 0.18 eV off on average (13% of the gap). That passed our check. Against 9 measured levels in insulators, which are less surely assigned, HSE06 gave a value for 7, and was 0.54 eV off on average (8% of the insulator's calculated gap), mostly too low. That missed our marks, but beat predicting no change between like cases. Against 36 measured valence offsets at insulators, HSE06 was 0.73 eV off on average (36% of their size), mostly too low. That missed our marks, but beat predicting no change between like cases. HSE06's isotropic hyperfine couplings were a median of 22% from 9 measured ones. That missed our marks, but beat predicting no change between like cases. A 4×4 k-mesh moved r²SCAN's formation energies of seven defects by up to 0.03 eV (about 1%) in a stack on Si that is 12 Å wide, and a Si vacancy's by 0.18 eV (about 5%) in one of 11 Å. The search for forms had one round unless the method says two, and it can miss a lower one, above all in a glass. After one round, a harder search put some charge over 0.1 eV lower in r²SCAN in 18 of 70 random defects, by 0.55 eV on average (19% of those formation energies) and up to 1.3. After two, a third round did so in 8 of 50 others, by 0.47 eV on average (23% of those formation energies) and up to 1.0. A state with fewer than two unpaired electrons had our DFT code's light search for lower electronic states, and its standard one lowered none of 180 such states. In 139 defects, VASP's r²SCAN levels on the same structures differed by 0.02 eV on average (0.8% of the first layer's HSE06 gap). In 73 cases drawn at random, a wider search from another seed found a passivated form over 0.1 eV lower in r²SCAN for 21, by up to 3.44 eV (74% of its binding energy). In 69 cases, VASP's r²SCAN binding energy on the same structures differed by 0.03 eV on average (0.5%).", "notes": ["At a level outside the gap of Si, one of the two charges would in time give its carrier to those bands. It stays at the defect here, since this thin cell's gap is wider or its own atoms hold it.", "Bare: The defect may have further levels in its own layer's wider gap, since a charge whose orbital lies in the bands of Si can't be kept on it here.", "With the passivant: The defect may have further levels in its own layer's wider gap, since a charge whose orbital lies in the bands of Si can't be kept on it here.", "Bare: In a separate study of the same states, a cell of twice the area moved HSE06's level 0/−1 by -0.14 eV (12% of the gap). So the levels aren't converged to better than that."], "conventions": "Edges, levels and orbitals count from each functional's own valence edge of Si, where that layer comes nearest to the bare defect. A built-in field makes that edge vary with depth, which moves any energy that changes the charge. A binding energy is what it takes to remove the passivant, and a reaction energy is negative where passivation gives energy off. A solid element has its r²SCAN structure, with rVV10 for As, a dense k-mesh, and no spin unless it's Cr, Mn, Fe, Co or Ni. An energy at an edge or at mid-gap has the Fermi level there in Si, and each defect in its lowest held charge. Atoms keep their numbers in the clean stack, added ones follow those, and z runs across the layers. Each near atom is at its periodic image nearest the defect, so a bond may cross the cell's edge. An IAO charge is an atom's charge in our DFT code's intrinsic atomic orbitals.", "band_edges_eV": {"HSE06": {"Si": {"valence": 0.0, "conduction": 1.13}, "amorphous Si₂N₂O": {"valence": -1.66, "conduction": 3.35}}, "HISS": {"Si": {"valence": 0.0, "conduction": 1.41}, "amorphous Si₂N₂O": {"valence": -1.96, "conduction": 3.93}}, "TASK": {"Si": {"valence": 0.0, "conduction": 1.0}, "amorphous Si₂N₂O": {"valence": -1.54, "conduction": 3.76}}, "r²SCAN": {"Si": {"valence": 0.0, "conduction": 0.76}, "amorphous Si₂N₂O": {"valence": -1.3, "conduction": 2.77}}, "G₀W₀ from HSE06, in the bulk crystal, on HSE06's scale, with no like correction to the defect's levels": {"known_error": "G₀W₀'s edges aren't shown to be better than the hybrids'. It has no vertex terms or vibrations, its gap of Si is 1.41 eV, or 26% over the 1.12 measured at room temperature, and a start from r²SCAN made seven crystals' gaps 6 to 15% narrower.", "Si": {"valence": -0.55, "conduction": 0.86}}}, "reaction_energy_at_mid-gap_eV": {"exchanging atoms with grey As and Si": {"HSE06": 2.67, "HISS": 2.88, "r²SCAN": 2.55}}, "effect on the gap of Si": {"bare, it has the charge +1 across the gap, as a fixed charge or an ionised donor; with the passivant, it is neutral across the gap": ["HSE06", "HISS", "TASK", "r²SCAN"]}, "lowest_held_charges_as_the_Fermi_level_rises_through_that_gap": {"bare": {"HSE06": ["+1"], "HISS": ["+1"], "TASK": ["+1"], "r²SCAN": ["+1"]}, "passivated": {"HSE06": ["0"], "HISS": ["0"], "TASK": ["0"], "r²SCAN": ["0"]}}, "charge_transition_levels_eV": {"bare": {"+1/0, which are never the lowest together in HSE06": {"HSE06": 1.79, "HISS": 1.99, "TASK": 1.58, "r²SCAN": 1.35}, "+1/−1": {"HSE06": 1.62, "HISS": 1.93, "TASK": 1.48, "r²SCAN": 1.27}}, "passivated": {"0/−1": {"HSE06": 2.19, "HISS": 2.47, "TASK": 1.81, "r²SCAN": 1.76}}}, "agreement_of_the_functionals": {"all_give_the_reaction_with_the_elements_one_sign": true}, "bare_at_mid-gap_in_HSE06": [{"charge": "+1", "net_spin_moment_mu_B": 0, "atoms": [{"atom": "Si175", "bonds_angstrom": {"N151": 1.644, "O232": 1.66, "N160": 1.718, "N162": 1.849}, "bond_angles_degrees": [87.7, 91.8, 114.7, 114.8, 120.2, 121.2], "iao_charge": 1.61, "iao_charge_in_the_clean_stack": 1.38}], "new_bonds_angstrom": {"N162–Si175": 1.85}, "largest_move_of_a_host_atom_angstrom": {"within 5 Å": 0.67, "beyond": 0.11}, "included_correction_for_periodic_images_eV": 0.12}], "passivated_in_HSE06": [{"charge": "0", "net_spin_moment_mu_B": 0, "atoms": [{"atom": "As245", "bonds_angstrom": {"O232": 1.827, "N151": 1.862, "N160": 1.882}, "bond_angles_degrees": [94.8, 105.6, 109.2], "iao_charge": 1.13}], "new_bonds_angstrom": {"N151–As245": 1.86, "N160–As245": 1.88, "O232–As245": 1.83}, "largest_move_of_a_host_atom_angstrom": {"within 5 Å": 0.08, "beyond": 0.03}, "included_correction_for_periodic_images_eV": 0.0, "near_atoms_angstrom": {"As245": [0.0, 0.0, 0.0], "O232": [1.45, -0.29, 1.07], "N151": [0.57, -0.37, -1.73], "N160": [-1.15, -1.48, 0.11], "O222": [-0.88, 1.79, -1.88], "Si186": [0.45, 1.14, -2.47], "Si192": [-0.46, -2.68, 1.12], "Si198": [1.54, -1.68, 1.92], "O243": [-1.39, 2.56, 0.72], "Si201": [-2.47, -1.61, -1.0], "N162": [1.24, -2.84, 0.68], "N144": [-0.02, -1.98, 2.64], "H172": [3.2, 0.77, 0.39], "Si193": [-1.16, 3.0, -0.83], "O228": [1.64, 2.09, -2.02], "Si195": [1.08, -1.51, -2.9], "O242": [-3.11, 0.83, 1.54]}}, {"charge": "−1", "net_spin_moment_mu_B": 1, "atoms": [{"atom": "As245", "bonds_angstrom": {"N151": 1.866, "N160": 1.867}, "bond_angles_degrees": [95.9], "iao_charge": 0.71}], "new_bonds_angstrom": {"N151–As245": 1.87, "N160–As245": 1.87}, "largest_move_of_a_host_atom_angstrom": {"within 5 Å": 1.18, "beyond": 0.21}, "hirshfeld_spins": {"As245": 0.6}, "hyperfine_couplings_MHz": [{"atom": "As245", "isotope": "As-75", "isotropic": 88.0, "principal_values": [-207.4, -188.9, 660.5]}, {"atom": "O232", "isotope": "O-17", "isotropic": -15.0, "principal_values": [-34.4, -5.5, -5.1]}, {"atom": "Si192", "isotope": "Si-29", "isotropic": -27.2, "principal_values": [-30.6, -26.0, -25.2]}, {"atom": "N162", "isotope": "N-14", "isotropic": 6.9, "principal_values": [4.3, 4.4, 12.0]}], "localised_orbitals": [{"eV": 0.69, "spin": "up", "filling": 1.0, "share_on_the_near_atoms": 0.94, "largest_shares": {"As245": 0.53, "O232": 0.09}}], "included_correction_for_periodic_images_eV": 0.12}], "charges_tried_and_not_held_with_the_passivant": {"HSE06": {"−2": "an electron lay in the stack's own empty states, wholly or in part"}, "r²SCAN": {"−2": "an electron lay in the stack's own empty states, wholly or in part", "−3": "an electron lay in the stack's own empty states, wholly or in part"}}, "run_times": ["r²SCAN relaxation in our DFT code, 10 runs (243 to 244 atoms): 43 to 287 s each on 16 vCPUs (AMD EPYC, Intel Xeon).", "search of the defect's forms with the learned potential PET-MAD, 2 runs (243 atoms): 222 to 242 s each on 16 vCPUs (AMD EPYC).", "r²SCAN single point with a search for lower states in our DFT code, 4 runs (243 to 244 atoms): 87 to 115 s each on 16 vCPUs (AMD EPYC).", "r²SCAN rough single points on the proposed forms in our DFT code, 3 runs (243 atoms): 44 to 105 s each on 16 vCPUs (AMD EPYC, Intel Xeon 6975P-C).", "HSE06 relaxation in our DFT code (244 atoms): 251 s on 16 vCPUs (AMD EPYC).", "HSE06 single point with a search for lower states in our DFT code (244 atoms): 364 s on 32 vCPUs (AMD EPYC).", "HSE06 relaxation in our DFT code, 3 runs (243 atoms): 13 to 21 s each on one H200.", "HSE06 single point with a search for lower states in our DFT code, 3 runs (243 atoms): 30 to 39 s each on one H200.", "HISS single point with a search for lower states in our DFT code, 4 runs (243 to 244 atoms): 365 to 423 s each on 32 vCPUs (AMD EPYC).", "TASK single point with a search for lower states in our DFT code, 4 runs (243 to 244 atoms): 93 to 306 s each on 16 vCPUs (AMD EPYC, Intel Xeon).", "r²SCAN relaxation in our DFT code, 7 runs (243 atoms): 12 to 31 s each on one H100.", "r²SCAN single point with a search for lower states in our DFT code, 3 runs (243 atoms): 12 to 20 s each on one H100.", "HSE06 relaxation in our DFT code, 3 runs (243 atoms): 17 to 41 s each on one H100.", "HSE06 single point with a search for lower states in our DFT code, 2 runs (243 atoms): 30 to 35 s each on one H100.", "HISS single point with a search for lower states in our DFT code, 2 runs (243 atoms): 46 to 49 s each on one H100.", "TASK single point with a search for lower states in our DFT code, 2 runs (243 atoms): 13 to 15 s each on one H100."]}